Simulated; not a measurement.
{"formula": "RhPd4Pt5", "space_group": "P4/mmm", "property": "magnetic ordering temperature, exchange couplings and magnons", "method": {"name": "r²SCAN linear response, with a classical Monte Carlo", "program": "The DFT code and UppASD 6.0.2"}, "notes": ["The spins are turned slightly, with all the electrons free to relax, and the energy is mapped on E = −Σ J e·e over pairs of unit vectors, so a positive J favours parallel spins.", "The Curie–Weiss temperature is much rougher than an ordering temperature, and can have the wrong sign where couplings compete.", "A coupling's neighbours are the number of such pairs that an atom of its first site has, on average.", "An element's sites are numbered as they come in the structure.", "The values leave out spin–orbit coupling.", "The remaining notes are on the crystal's structure and ground state.", "The magnetic orders were compared without spin–orbit coupling, which is strong on Rh, and can change which is lowest.", "r²SCAN can give a metal moments that are too large, or that the real one lacks, and can choose the wrong order."], "caution": "Some of these results are doubtful; see the notes after them.", "values": {"curie_temperature_K": 288, "mean_field_temperature_K": 640, "curie_weiss_temperature_K": 495, "model_keeps_the_order": true, "magnon_bandwidth_meV": 848, "mean_spins_with_what_they_induce_μB": {"Rh": 1.1, "Pd1": 0.3, "Pd2": 0.3, "Pt1": 0.33, "Pt2": 0.4, "Pt3": 0.28}, "chief_couplings": [{"pair": "Rh–Pt2", "distance_Å": 2.73, "neighbours": 8, "J_meV": 18.0}, {"pair": "Rh–Rh", "distance_Å": 2.76, "neighbours": 4, "J_meV": 26.9}, {"pair": "Rh–Rh", "distance_Å": 5.52, "neighbours": 4, "J_meV": -6.1}, {"pair": "Pd1–Pd1", "distance_Å": 2.76, "neighbours": 4, "J_meV": 2.8}, {"pair": "Pd2–Pd2", "distance_Å": 2.76, "neighbours": 4, "J_meV": 0.17}, {"pair": "Pt1–Pt1", "distance_Å": 2.76, "neighbours": 4, "J_meV": 5.2}, {"pair": "Pt2–Pt2", "distance_Å": 2.76, "neighbours": 4, "J_meV": 7.9}, {"pair": "Pd2–Pt1", "distance_Å": 2.78, "neighbours": 4, "J_meV": 6.4}, {"pair": "Pd2–Pt3", "distance_Å": 2.78, "neighbours": 4, "J_meV": 5.9}, {"pair": "Pd1–Pt3", "distance_Å": 2.79, "neighbours": 4, "J_meV": 5.1}, {"pair": "Pd1–Pt2", "distance_Å": 2.8, "neighbours": 4, "J_meV": 5.7}]}, "structure": {"cell": {"a": 2.759, "c": 19.704}, "sites": [["Rh", "1a", 0, 0, 0], ["Pd", "2g", 0, 0, 0.1986], ["Pd", "2g", 0, 0, 0.3998], ["Pt", "1d", 0.5, 0.5, 0.5], ["Pt", "2h", 0.5, 0.5, 0.097], ["Pt", "2h", 0.5, 0.5, 0.2996]], "relaxed_in": "r²SCAN", "starting_structure": "a calculated one from the Alexandria database"}, "ground_state": {"method": "r²SCAN", "program": "dft", "energy_above_hull_meV_per_atom": 2, "magnetic_order": "ferromagnetic"}, "notes_on_the_results": {"notes": ["In this calculation it is a metal.", "All of one atom's couplings add up to: Rh +231, Pd1 +67.7, Pd2 +59.3, Pt1 +71.9, Pt2 +132, Pt3 +52.2 meV. The model fades them out between 12 and 24 Å, and each sum is of the faded ones, though the chief couplings are given whole.", "In the model this order is stable against every small turn, so no spiral, canting or other order lies lower.", "Near its ordering temperature its more weakly coupled spins have lost most of their order, which loosens the ties among the rest. So that temperature is from a second Monte Carlo, on a larger sample that is shaped for the stiffness left there. It is only an estimate, and may be the temperature at which the order spreads across one of that sample's layers. Moments this small change their size as they turn, which the model leaves out, so the temperatures may be wrong by a factor of two or more. Couplings that oppose this order cancel 36% of those that favour it. The Monte Carlo's figure is sensitive to errors in that share.", "The magnons are from linear spin-wave theory without anisotropy, and the stiffness D of ħω = Dq² is 333 meV Å², the geometric mean of three principal values that run from 240 to 660. That is an exchange stiffness A of 3.6 pJ/m. But the long waves depend too much on distant couplings for that to be given as a value. The higher magnons would be broadened by the electrons' spin flips. The model holds these small moments at a fixed size, so its magnons may be far off.", "The response is on a k-mesh of 648 points, with a smearing of 0.1 eV.", "A metal's distant couplings converge slowly. In our test on 142 metals of up to 16 atoms, by the force theorem, a k-mesh 1.5 times as fine, with the couplings faded out by 36 Å, changed the mean-field temperature by a median 1%. It changed those stiffnesses and magnon speeds that we would give as values by a median 3%, and one in ten by over 14%, and it reversed the order's stability against small turns in 9 of the metals."]}, "run_times": {"this_property": ["r²SCAN single point (10 atoms, 98 k-points, spin-polarised, light settings): 14 s on 4 vCPUs (AMD EPYC).", "r²SCAN single point with exchange couplings (10 atoms, 648 k-points, spin-polarised): 9.0 min on 16 vCPUs (Intel Xeon).", "UppASD, classical Heisenberg Monte Carlo temperature scan with the model's ground state and spin waves (10 spins and 19,396 couplings per cell, supercells of some thousands of spins): 40 min on 4 vCPUs (AMD EPYC).", "UppASD, classical Heisenberg Monte Carlo temperature scan on a larger sample (a supercell of some tens of thousands of spins): 54 min on 16 vCPUs (AMD EPYC).", "Together these used 20 vCPU-hours."]}}